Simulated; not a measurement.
{"formula": "BaSrPtGa", "space_group": "R3m", "property": "Bader charges", "method": {"name": "r²SCAN+rVV10, with Bader's analysis of the density", "program": "our DFT code", "known_error": "In our tests on over 100 crystals, our DFT code's and VASP's mean charges of an element differed by 0.01 e in the median, and by about 0.3 e at most, in perchlorates, where our DFT code's match a calculation with all the electrons."}, "notes": ["A Bader charge is not an oxidation state: in a salt it's usually smaller, and in an alloy it also counts how the atoms share the space.", "Our own script averages the atoms' charges, and gives any maximum of the density on a bond between two like atoms of a non-metal or metalloid to those atoms.", "Electrons between the atoms, as in an electride, count as an atom's unless the density has a maximum there.", "The values leave out spin–orbit coupling."], "caution": "The crystal's structure or ground state is in some doubt; see the notes after the results.", "values": {"mean_charges_e": {"Ba": 0.93, "Sr": 0.92, "Pt": -1.69, "Ga": -0.16}, "mean_basin_volumes_Å3": {"Ba": 42.8, "Sr": 40.4, "Pt": 35.0, "Ga": 24.1}}, "structure": {"cell": {"a": 4.434, "c": 25.066}, "sites": [["Ba", "3a", 0, 0, 0], ["Sr", "3a", 0, 0, 0.1655], ["Pt", "3a", 0, 0, 0.4195], ["Ga", "3a", 0, 0, 0.7534]], "relaxed_in": "r²SCAN+rVV10", "starting_structure": "a calculated one from the Alexandria database"}, "ground_state": {"method": "r²SCAN+rVV10", "program": "our DFT code", "energy_above_hull_meV_per_atom": 37, "magnetic_order": "ferromagnetic", "kind_of_order_is_decided_in_this_method": false}, "notes_on_the_results": {"notes": ["The remaining notes are on the crystal's structure and ground state.", "The magnetic order is undecided, since no order with opposed spins was tried. DFT often gives a metal weak moments that the real one lacks, so this one's may not be real."]}, "run_times": {"this_property": ["Our DFT code, r²SCAN+rVV10 single point with Bader charges (4 atoms, 1,728 k-points, spin-polarised): 73 s on 16 vCPUs (AMD EPYC)."]}}